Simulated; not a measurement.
{"formula": "Li2MgVO4", "space_group": "P2/m", "property": "band gap", "method": {"name": "HSE06, without phonons or spin–orbit coupling", "program": "dft", "known_error": "In our tests on seven magnetic oxides of Ti or V, HSE06's gap was 0.9 to 2.2 eV wider than the measured one."}, "notes": ["Whether the gap is direct is judged in the zone of the magnetic cell, which is twice as large as the crystal's primitive cell and folds its bands.", "Excitations within a partly filled d shell can absorb light far below this gap.", "The remaining notes are on the crystal's structure and ground state.", "r²SCAN+U can choose the wrong magnetic order, or give one to a crystal that really has none.", "A U can give moments to a compound with one d electron that really has none, as it does the metal SrVO₃, and VO₂, whose ions really pair."], "values": {"band_gap_eV": 3.05, "gap_type": "indirect", "least_direct_gap_eV": 3.15, "sizes_of_the_largest_moments_within_atomic_spheres_μB": {"V": 0.77}}, "structure": {"cell": {"a": 5.032, "b": 2.938, "c": 5.027, "beta": 108.44}, "sites": [["Li", "1a", 0, 0, 0], ["Li", "1e", 0.5, 0.5, 0], ["Mg", "1f", 0, 0.5, 0.5], ["V", "1g", 0.5, 0, 0.5], ["O", "2m", 0.2643, 0, 0.7194], ["O", "2n", 0.2662, 0.5, 0.2676]], "relaxed_in": "r²SCAN+U (U = 1 eV on V)", "starting_structure": "a calculated one from the Alexandria database"}, "ground_state": {"method": "r²SCAN+U", "program": "dft", "energy_above_hull_meV_per_atom": 43, "band_gap_eV": 1.44, "magnetic_order": "antiferromagnetic"}, "run_times": {"this_property": ["HSE06 single point with band energies (16 atoms, 48 k-points, bands at 1 k-point, spin-polarised): 37 s on 16 vCPUs (Intel Xeon)."]}}